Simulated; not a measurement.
{"formula": "Ac2O2(CO3)", "space_group": "Cmcm", "property": "spin–orbit splittings at the band edges", "method": {"name": "r²SCAN with spin–orbit coupling", "program": "dft", "known_error": "In our tests on 11 semiconductors with no atom heavier than tellurium, r²SCAN's split-off energies were typically 5% under the measured ones (in Carrier and Wei, arXiv:cond-mat/0403409), while its gaps are usually too narrow, and its spin splittings have had only one test against measurement (Sakano et al., arXiv:1205.3005)."}, "notes": ["The bands, and so the gap, were made self-consistent with spin–orbit coupling, with no atom moved.", "The crystal has an inversion, which with time reversal keeps every level twofold, so no band's spins are split.", "Coordinates of k are in the reciprocal axes of the conventional cell.", "The remaining notes are on the crystal's structure and ground state.", "The gap in r²SCAN is typically 20 to 30% too narrow, by our tests."], "caution": "The crystal's structure or ground state is in some doubt; see the notes after the results.", "structure": {"cell": {"a": 4.156, "b": 7.421, "c": 16.492}, "sites": [["Ac", "8f", 0, 0.1653, 0.0965], ["C", "4c", 0, 0.4304, 0.25], ["O", "4c", 0, 0.2582, 0.25], ["O", "8f", 0, 0.1654, 0.5571], ["O", "8f", 0, 0.4862, 0.6812]], "relaxed_in": "r²SCAN", "starting_structure": "a guess, made by putting other elements into another crystal's structure, and relaxing or resizing it with learned potentials"}, "values": {"r²SCAN_gap_without_the_coupling_eV": 4.3, "r²SCAN_gap_with_the_coupling_eV": 4.22, "valence_top_at": "near k = (0.33, 1, 0)", "conduction_bottom_at": "Γ", "valence_spin_splitting_meV": 0, "valence_spin_splitting_coefficient_α_eV_Å": 0, "conduction_spin_splitting_meV": 0, "conduction_spin_splitting_coefficient_α_eV_Å": 0}, "ground_state": {"method": "r²SCAN", "program": "dft", "energy_above_hull_meV_per_atom": 19, "magnetic_order": "none"}, "notes_on_the_results": {"notes": ["Without the coupling, neither edge is a threefold level that lies clear of the other bands, so no split-off energy is given.", "The remaining notes are on the crystal's structure and ground state.", "The crystal lies 19 meV per atom above another structure of this formula, one built by analogy with a form of La₂CO₅, in space group C2/c."]}, "run_times": {"this_property": ["r²SCAN+SOC single point with band energies (16 atoms, 40 k-points, with a search for the band edges over many further k-points): 6.0 min on 16 vCPUs (Intel Xeon)."]}}